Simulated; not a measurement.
{"formula": "Y3Co", "space_group": "Pnma", "property": "altermagnetism and spin splitting", "method": {"name": "r²SCAN", "program": "dft", "known_error": "Its classing of a given order agreed with a second analysis for all 137 antiferromagnets in our tests, so it is as sure as the calculated order and structure."}, "notes": ["The remaining notes are on the crystal's structure and ground state.", "r²SCAN puts the magnetic metals Cr, Fe and Co too low in energy beside many of their compounds, so one that has been made can seem unstable, most of all where that element is among its competing phases.", "r²SCAN can give a metal moments that are too large, or that the real one lacks, and can choose the wrong order."], "caution": "The crystal's structure or ground state is in some doubt; see the notes after the results.", "values": {"is_altermagnet": false, "largest_spin_moment_within_a_sphere_μB": 0.99, "best_other_order_less_best_altermagnet_meV_per_magnetic_atom": -4.1}, "structure": {"cell": {"a": 6.985, "b": 9.527, "c": 6.349}, "sites": [["Y", "4c", 0.0446, 0.25, 0.1392], ["Y", "8d", 0.1747, 0.0687, 0.6785], ["Co", "4c", 0.3882, 0.25, 0.957]], "relaxed_in": "r²SCAN", "starting_structure": "a calculated one from the Materials Project"}, "ground_state": {"method": "r²SCAN", "program": "dft", "energy_above_hull_meV_per_atom": 28, "magnetic_order": "antiferromagnetic"}, "notes_on_the_results": {"notes": ["In the calculated order, spins are opposed in all of the Co–Co pairs at 4.37 Å and in all at 5.04 Å. The real crystal's pattern can be another.", "It isn't an altermagnet, since an inversion takes one spin's atoms to the other's, which makes the two spins' bands the same at every k-point. Of the orders that were searched, the best altermagnet lies 4.1 meV per Co higher. That compares the best order of each sort on the structure and k-points of the search's rougher runs, and so leaves out what each gains by relaxing.", "The remaining notes are on the crystal's structure and ground state.", "Another structure of this formula, one from the Materials Project in space group P2_12_12_1, lies 8 meV per atom below the crystal."]}}